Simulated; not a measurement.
{"what": "The least recoil energy that knocks TiO₃ off a surface, as in sputtering and in the ion step of plasma atomic layer etching", "surface": "TiN(111), with a full layer of O in the places of the next N", "kick": "It's given to the group TiO₃, led by its Ti, with ligands that it shared with its neighbours, along the outward normal. All its atoms get the same velocity, whereas a real collision usually hits one. Of a recoil of the Ti alone, only 50% would be the motion of the group as a whole, so its threshold could be quite different.", "series": "Other records change the material, its ending, the modifier, its coverage, the kicked atoms or the angle.", "method": "Born–Oppenheimer molecular dynamics in plane-wave PAW DFT, with r²SCAN in VASP, a cutoff of 400 eV and no dipole correction. It has a shifted 2×2 mesh, Gaussian smearing of 0.2 eV, whose free energy it follows, and the PAW files N, O and Ti_pv.", "search": "The kicked atoms are given one common velocity, and the rest start still, at 0 K. Velocity Verlet moves them on VASP's forces, with no thermostat and a time step that keeps each move under about 0.1 Å. As bonds stretch, the electrons are solved again from spin-polarised starts, and a lower state is taken. A trial near the threshold then goes back to about where that state became the lower. The energy that it still gains is added to the outward motion of the kicked atoms and their ligands. A trial ends once the leading atom has turned back, or has come clear, with whatever it carries, by 2.5 Å more than the covalent radii's sum and at least 4 Å, or by 0.8 Å less once it's over the whole slab and pulled by under 0.2 eV/Å. One that does neither in 1.6 ps or 700 steps, or that nears the slab's next image, counts as not leaving. One that is clear counts as leaving if it has energy to spare. That is its kinetic energy along the normal, less the binding that remains and the numerical drift of the total energy, of which a hot molecule, or one with atoms that weren't kicked, is charged only its rise's share. The binding comes from the slab and the fragment calculated apart, each neutral and as it stands. Kicks are tried until one that takes it off and one that doesn't lie within 6%. That assumes that a stronger kick never does less, which can fail where the atom runs into others or can take them with it.", "limits": "This is one site and one direction, and counts only the first flight. What leaves is taken to be neutral, and the electrons stay in their lowest state that was found. Their total spin is free to change, which a real flight may be too quick for, and would then cost more. There are no vibrations, which would spread the threshold, and no spin–orbit coupling, which would lower it for a heavy open-shell atom. It isn't the ion energy at which sputtering begins, since an ion passes on only part of its energy, and that has to be turned outwards.", "check_against_measurements": "Three thresholds in r²SCAN were checked against electron-beam damage. A threshold's largest part is the energy to free an atom, which was checked by 24 elements' cohesive energies, without zero-point or spin–orbit terms. In r²SCAN those are a mean of 0.36 eV (6%) off, and the differences between elements 0.51 eV (25%), of which 94% have the right sign. The three thresholds meet the marks that were set beforehand, and those differences miss theirs, of 20%. Neither check has a surface of this sort, so it's unchecked.", "slab": "Ti₄₈N₃₆O₂₄, over 93 Å². The slab was cut from the bulk crystal, with 7 atomic layers, of which 4 are Ti. The lowest 3 are held at the bulk's places. A held layer of O covers its back. The full, ordered layer is an idealised ending. Its lattice is r²SCAN+rVV10's, from our DFT code. Its free atoms were relaxed in r²SCAN in VASP, to a largest force of 0.03 eV/Å.", "threshold_in_r²SCAN": {"no_threshold": "The search was stopped unfinished, for want of computing time. The threshold may be much lower."}, "the_kicked_atoms": {"about": "In r²SCAN, before the kick. Bonds are judged by distance, up to 1.25 times the covalent radii's sum, but none is counted between a compound's cations, and only one for an H on a non-metal. Bader's charges scatter by about 0.1 e between like atoms.", "kicked_mass_Da": 95.9, "depth_of_the_Ti_under_the_highest_atom_Å": 0.93, "bonds_to_the_rest_Å": {"Ti–N": [2.12, 2.13, 2.13], "O–Ti": [1.95, 1.95, 1.95, 1.95, 1.97, 1.98]}, "bonds_within_the_group_Å": {"Ti–O": [1.95, 1.95, 1.98]}, "Bader_charges_e": {"the_kicked_Ti": 2.02, "the_whole_group": -1.4, "mean_of_the_atoms_that_hold_it": {"N": -1.75, "Ti": 2.02}}}, "frozen_removal_energy": {"about": "The energy to take the kicked atoms far away with every atom frozen, theirs and the slab's, as single points on the r²SCAN structure. The slab and the free atoms are each neutral, and each the lowest that a few starting spins led to. The other methods start from r²SCAN's electronic states, and only rVV10 has long-range dispersion. Nothing relaxes, so it's more than a desorption energy.", "eV": {"r²SCAN": 17.26, "r²SCAN+rVV10": 17.87, "PBEsol": 17.19, "RPBE": 14.12}, "the_methods": "agree that it costs energy", "spread_eV": 3.75, "spread_%_of_r²SCAN's": 21.7, "moments_in_r²SCAN_μB": {"free TiO₃": 2, "the slab that is left": 0.0}}, "tests_of_the_method": {"The frozen removal energy in r²SCAN on a shifted 3×3 mesh": {"eV": 17.27, "difference_eV": 0.01, "difference_%": 0.0}}, "structure": {"about": "In Å, with atoms counted from 0.", "cell": [[10.347, 0.0, 0.0], [-5.174, 8.961, 0.0], [0.0, 0.0, 23.2]], "symbols": ["Ti", "Ti", "Ti", "Ti", "Ti", "Ti", "Ti", "Ti", "Ti", "Ti", "Ti", "Ti", "N", "N", "N", "N", "N", "N", "N", "N", "N", "N", "N", "N", "Ti", "Ti", "Ti", "Ti", "Ti", "Ti", "Ti", "Ti", "Ti", "Ti", "Ti", "Ti", "N", "N", "N", "N", "N", "N", "N", "N", "N", "N", "N", "N", "Ti", "Ti", "Ti", "Ti", "Ti", "Ti", "Ti", "Ti", "Ti", "Ti", "Ti", "Ti", "N", "N", "N", "N", "N", "N", "N", "N", "N", "N", "N", "N", "Ti", "Ti", "Ti", "Ti", "Ti", "Ti", "Ti", "Ti", "Ti", "Ti", "Ti", "Ti", "O", "O", "O", "O", "O", "O", "O", "O", "O", "O", "O", "O", "O", "O", "O", "O", "O", "O", "O", "O", "O", "O", "O", "O"], "positions": [[-1.725, 2.987, 2.95], [-1.725, 5.974, 2.95], [-4.312, 7.468, 2.95], [0.862, 1.494, 2.95], [0.862, 4.481, 2.95], [3.449, 0.0, 2.95], [3.449, 2.987, 2.95], [3.449, 5.974, 2.95], [0.862, 7.468, 2.95], [6.036, 1.494, 2.95], [6.036, 4.481, 2.95], [8.623, 0.0, 2.95], [0.0, 2.987, 4.17], [0.0, 5.974, 4.17], [-2.587, 7.468, 4.17], [2.587, 1.494, 4.17], [2.587, 4.481, 4.17], [5.174, 0.0, 4.17], [5.174, 2.987, 4.17], [5.174, 5.974, 4.17], [2.587, 7.468, 4.17], [7.761, 1.494, 4.17], [-2.587, 4.481, 4.17], [0.0, 0.0, 4.17], [-0.862, 1.494, 5.389], [-0.862, 4.481, 5.389], [-3.449, 5.974, 5.389], [1.725, 0.0, 5.389], [1.725, 2.987, 5.389], [-0.862, 7.468, 5.389], [4.312, 1.494, 5.389], [4.312, 4.481, 5.389], [1.725, 5.974, 5.389], [6.898, 0.0, 5.389], [6.898, 2.987, 5.389], [4.312, 7.468, 5.389], [0.863, 1.494, 6.621], [0.863, 4.481, 6.621], [-1.724, 5.975, 6.621], [3.449, 0.0, 6.621], [3.449, 2.987, 6.621], [0.863, 7.468, 6.621], [6.036, 1.494, 6.621], [6.036, 4.481, 6.621], [3.45, 5.974, 6.621], [8.623, 0.0, 6.621], [-1.724, 2.988, 6.621], [-4.311, 7.468, 6.621], [0.0, 0.0, 7.839], [0.0, 2.987, 7.839], [-2.587, 4.48, 7.839], [-2.587, 7.467, 7.839], [2.586, 1.493, 7.839], [0.0, 5.974, 7.839], [5.173, 0.0, 7.839], [5.174, 2.987, 7.839], [2.587, 4.48, 7.839], [2.587, 7.467, 7.839], [7.76, 1.493, 7.839], [5.174, 5.974, 7.839], [1.725, 0.0, 9.087], [1.725, 2.987, 9.087], [-0.862, 4.481, 9.087], [-0.862, 7.468, 9.087], [4.312, 1.493, 9.087], [1.725, 5.974, 9.087], [6.898, 0.0, 9.087], [6.898, 2.987, 9.087], [4.312, 4.481, 9.087], [4.311, 7.468, 9.087], [-0.862, 1.494, 9.087], [-3.449, 5.974, 9.087], [6.042, 7.477, 10.335], [0.868, 1.503, 10.335], [8.629, 2.997, 10.336], [-1.719, 5.984, 10.335], [-1.719, 8.971, 10.335], [0.868, 4.49, 10.335], [0.868, 7.478, 10.336], [6.042, 1.504, 10.336], [3.455, 2.997, 10.335], [3.455, 5.984, 10.336], [3.455, 8.971, 10.336], [6.042, 4.491, 10.335], [-2.589, 7.464, 11.268], [2.585, 1.49, 11.268], [-0.002, 2.983, 11.268], [-0.002, 5.971, 11.268], [5.172, -0.004, 11.268], [2.585, 4.477, 11.268], [2.585, 7.464, 11.268], [7.758, 1.49, 11.268], [5.172, 2.983, 11.268], [5.171, 5.97, 11.268], [-0.003, -0.004, 11.268], [-2.589, 4.477, 11.268], [6.898, 2.987, 2.0], [6.898, 0.0, 2.0], [4.312, 7.468, 2.0], [4.312, 4.481, 2.0], [4.312, 1.494, 2.0], [1.725, 5.974, 2.0], [1.725, 2.987, 2.0], [1.725, 0.0, 2.0], [-0.862, 7.468, 2.0], [-0.862, 4.481, 2.0], [-0.862, 1.494, 2.0], [-3.449, 5.974, 2.0]], "held_atoms": [0, 1, 2, 3, 4, 5, 6, 7, 8, 9, 10, 11, 12, 13, 14, 15, 16, 17, 18, 19, 20, 21, 22, 23, 24, 25, 26, 27, 28, 29, 30, 31, 32, 33, 34, 35, 96, 97, 98, 99, 100, 101, 102, 103, 104, 105, 106, 107], "kicked_atoms": [72, 93, 94, 84], "direction_of_the_kick": [0, 0, 1], "moves_of_over_0.2_Å_by_the_end_of_the_trial_at_23.18_eV": {"Ti 72": [0.1, 0.22, 5.48], "Ti 73": [0.15, 0.16, -0.08], "Ti 74": [0.07, -0.13, 0.24], "Ti 75": [0.09, -0.16, -0.13], "Ti 76": [0.06, 0.21, -0.08], "Ti 77": [0.01, 0.02, 0.2], "Ti 78": [-0.15, 0.0, 0.24], "Ti 79": [0.02, 0.02, 0.2], "Ti 80": [0.07, 0.13, 0.28], "Ti 81": [-0.21, 0.17, 0.13], "Ti 82": [-0.19, -0.01, -0.13], "Ti 83": [0.25, -0.09, 0.13], "O 84": [-0.93, -0.19, 2.87], "O 90": [-0.07, 0.17, 0.2], "O 93": [-0.02, -0.02, 0.37], "O 94": [0.34, -0.95, 3.02], "O 95": [0.18, 0.02, 0.2]}}, "run_times": ["r²SCAN relaxation in VASP (108 atoms): 2,317 s on 32 vCPUs (AMD EPYC).", "single point in VASP (r²SCAN), 6 runs (104 to 108 atoms): 428 to 1,469 s each on 32 vCPUs (AMD EPYC, Intel Xeon).", "single points of a free atom or molecule in VASP, in several spin states (r²SCAN), 3 runs (3 to 4 atoms): 223 to 472 s each on 16 vCPUs (AMD EPYC, Intel Xeon).", "a leg of a r²SCAN trajectory in VASP, 17 runs (108 atoms): 4,713 to 17,836 s each on 32 vCPUs (AMD EPYC, Intel Xeon).", "single points in VASP (r²SCAN, r²SCAN+rVV10, PBEsol, RPBE), 2 runs (104 to 108 atoms): 842 to 1,009 s each on 32 vCPUs (AMD EPYC).", "single points of a free atom or molecule in VASP, in several spin states (r²SCAN, r²SCAN+rVV10, PBEsol, RPBE) (4 atoms): 498 s on 16 vCPUs (AMD EPYC).", "r²SCAN single point in VASP, with Bader's charges by critic2 (108 atoms): 552 s on 32 vCPUs (AMD EPYC)."]}